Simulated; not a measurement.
{"compound": "Co(C15H27Si)(C6H10)", "formula": "C21H37CoSi", "g_per_mol": 376.5, "ligands_with_charges_guessed_from_their_bond_lengths": {"C15H27Si": "Cc1c(C)c([Si](C)(C)C(C)(C)C)[c-](C)c1C, bound by 5 C in the start", "C6H10": "C=C(C)C(=C)C, bound by 4 C in the start"}, "crystal": "This packing is hypothetical. The start is the measured structure of Rh(C15H27Si)(C6H10) (at 173 K, Esqueda et al., 2010, doi:10.1021/om100412q; COD 4066349), with its Rh replaced by Co. A real crystal of the compound, if there is one, may pack or join in another way, which would probably make it less volatile. As it's used here, it's in P-1 and is made of molecules, with 2 C21H37CoSi in a primitive cell.", "method": "Plane-wave PAW DFT in VASP 6.6.1, at 520 eV, without spin–orbit coupling. rev-vdW-DF2 relaxed the crystal, with its cell and in its starting symmetry unless a mode at Γ proved clearly unstable, and the free molecule. r²SCAN-D4, r²SCAN+rVV10 and, in all but the dearest crystals, PBE0-D4 are single points on those structures. The compound is taken to stay this crystal and to evaporate whole: melting, other crystal forms, the loss of a ligand and decomposition weren't calculated, so a value doesn't show that it can be sublimed. Each molecule is in a cube that keeps it over 9 Å from its images, with a dipole correction. The crystal's k-mesh is 2×2×2 for its energies, in a primitive cell of 8.8×9.5×12.7 Å, and repeats over at least 10.5 Å for its relaxation. PBE0's exact exchange is cut off at 7 Å in both phases. No larger or smaller molecule was tried in the vapour. Its vibrations weren't calculated, so it has no vapour pressure, and the crystal's stability is untested.", "known_errors": ["In a check against measurements, rev-vdW-DF2 met our marks for enthalpies and temperatures, but missed our mark for changes between like compounds. They're mostly halides, carbonyls, cyclopentadienyls and β-diketonates, with no amide or alkoxide. Some vibrations, single points and gases' shapes were redone after its first scores.", "On 69 measured crystals the enthalpy's mean error was 13% in rev-vdW-DF2, 13% in r²SCAN-D4, 19% in r²SCAN+rVV10 and 11% in PBE0-D4, with biases of +8%, +3%, +17% and +3%. Part of that is the measurements', as two of one compound differ by 13% on average, in the 39 that have several. In rev-vdW-DF2 the change between 92 like pairs was off by 14 kJ/mol (81% of its mean size), with the right sign in 40 of the 53 changes of 10 kJ/mol or more.", "On 29, the kelvins at which a measured pressure is reached were off by 8%, 12%, 8% and 12%, in that order of methods, and the pressures by a mean 1.0, 1.6, 1.0 and 1.7 powers of ten. For the 16 metal-organics, hypothetical packings included, log10 of the calculated pressure over the measured one averaged +1.2, +1.9, +0.1 and +2.4, and 9 M(acac)3's entropies of sublimation were 12 to 20% too high, which r²SCAN+rVV10's high enthalpies offset.", "Hypothetical packings were off by 24% in 25 enthalpies and 15% in 6 temperatures, in rev-vdW-DF2. The worst temperature, ZrBr4's, was off by -44%.", "A second DFT program, our DFT code, repeated 44 early crystals' static energies on the same structures. It differed by a mean 1.5% in r²SCAN+rVV10, but was always lower in rev-vdW-DF2: by 4 to 7% for compounds with carbon, and by up to 18% for halides.", "In small crystals, 680 eV (six tested) or finer grids (five) moved the static energies by 0.6% at most. Another 3 Å on the least vacuum and the mesh's least repeat (eleven) moved them by up to 0.3%, or 2% in SbI3. A larger cell for the vibrations moved six crystals' entropies by up to 1.6%, and their lowest optical modes by up to 7%, but in 39 whose first cell had forces of over 0.04 eV/Å it moved the entropy by up to 6%, and in 17 of those a low mode by 10 to 58%. ", "For a random 30 early molecules of over 35 atoms, a longer search of the gas's shapes, from another seed, gained at most 0.6 kJ/mol (0.3% of the static energy). "], "spin": {"net_unpaired_electrons": "0", "about": "The lowest that was found in r²SCAN, for the molecule relaxed in each of its lower spins. It's held in both phases, with the crystal's molecules parallel.", "others_in_kJ_per_mol_above_it": {"2": 100}}, "sublimation": [{"change": "Co(C15H27Si)(C6H10), crystal → Co(C15H27Si)(C6H10), gas", "static_energy_kJ_per_mol": {"rev-vdW-DF2": 125.4, "r²SCAN-D4": 111.2, "r²SCAN+rVV10": 130.6, "PBE0-D4": 103.8, "range": "26.8 kJ/mol, 23% of their mean size"}, "enthalpy_at_298_K_kJ_per_mol_guessed_as_2RT_less": {"rev-vdW-DF2": 120.5, "r²SCAN-D4": 106.2, "r²SCAN+rVV10": 125.6, "PBE0-D4": 98.9, "range": "26.7 kJ/mol, 24% of their mean size"}}], "parts_of_the_first_static_energy_kJ_per_mol": {"parting_the_rigid_molecules_in_rev-vdW-DF2": 128.0, "their_relaxing_in_the_gas_in_rev-vdW-DF2": -2.6, "the_D4_term_of_r²SCAN-D4": 78.4, "the_D4_term_of_PBE0-D4": 121.6}, "in_rev-vdW-DF2": {"mean_bonds_Å": {"relaxed_crystal": {"Co–C": 2.031}, "gas": {"Co–C": 2.029}}, "crystal": {"density_g_per_cm3": 1.219, "short_contacts_between_molecules_Å": {"C···H": 2.73, "H···H": 2.17, "C···C": 3.64}, "space_group": "P-1", "hall_symbol": "-P 1", "cell_Å_and_degrees": [8.824, 9.465, 12.727, 78.691, 82.372, 81.759], "fractional_sites": "Co 0.6100 0.6725 0.2001; Si 0.8942 0.3652 0.2111; C 0.8244 0.1392 0.3848; C 0.0349 0.2780 0.4061; C 0.0822 0.1020 0.2781; C 0.5215 0.0057 0.1747; C 0.2894 0.8190 0.1306; C 0.5737 0.7941 0.4264; C 0.3256 0.6034 0.3870; C 0.8998 0.6760 0.3221; C 0.4955 0.3615 0.2569; C 0.8294 0.2784 0.1061; C 0.0625 0.4628 0.1421; C 0.9628 0.2140 0.3252; C 0.7283 0.8202 0.0989; C 0.5273 0.6557 0.0640; C 0.5693 0.8748 0.1224; C 0.4602 0.7859 0.1027; C 0.6049 0.6715 0.3651; C 0.4935 0.5850 0.3477; C 0.7534 0.6154 0.3177; C 0.5727 0.4751 0.2893; C 0.7368 0.4898 0.2716; H 0.7691 0.0892 0.3307; H 0.7362 0.2162 0.4204; H 0.8615 0.0516 0.4511; H 0.0702 0.1916 0.4735; H 0.1387 0.3291 0.3690; H 0.9526 0.3600 0.4410; H 0.1247 0.0155 0.3435; H 0.1831 0.1514 0.2332; H 0.0332 0.0488 0.2228; H 0.6148 0.0243 0.2180; H 0.4975 0.1036 0.1131; H 0.4176 0.9954 0.2325; H 0.2402 0.9026 0.0663; H 0.2598 0.8602 0.2066; H 0.2321 0.7215 0.1367; H 0.4563 0.8510 0.4201; H 0.6549 0.8749 0.3979; H 0.5850 0.7538 0.5130; H 0.3041 0.5423 0.4700; H 0.2557 0.5642 0.3358; H 0.2817 0.7180 0.3887; H 0.8772 0.7902 0.3325; H 0.9793 0.6714 0.2485; H 0.9601 0.6153 0.3910; H 0.5079 0.2582 0.3150; H 0.5437 0.3385 0.1771; H 0.3713 0.3957 0.2539; H 0.7571 0.1915 0.1401; H 0.9316 0.2300 0.0596; H 0.7643 0.3594 0.0490; H 0.0218 0.5643 0.0895; H 0.1382 0.3943 0.0909; H 0.1333 0.4900 0.1986; H 0.8138 0.8702 0.1300; H 0.7702 0.7825 0.0229; H 0.4500 0.5738 0.0669; H 0.6202 0.6566 0.9975"}, "gas": {"Co(C15H27Si)(C6H10)": {"search": "The learned potential OrbMol-v2 relaxed 32 shaken starts, with any groups turned, and no other isomer tried. DFT relaxed the shape that it has in the crystal's start, and the potential's lowest. They ended within 0.3 kJ/mol. One ring was then turned halfway to its next atom and it was relaxed again, which gained under 0.3 kJ/mol, if anything.", "ligand_atoms_at_bonding_distance": "Co has 9 C", "dipole_D": 1.87, "structure_Å": "Co -0.596 0.797 0.744; Si -0.125 -1.911 -1.410; C 2.430 -3.142 -1.362; C 1.959 -1.667 -3.319; C 0.864 -3.919 -3.161; C -1.884 3.606 1.206; C -1.301 1.785 3.623; C 1.464 3.229 0.050; C 2.066 1.347 2.548; C 0.237 1.489 -2.255; C 1.221 -1.588 1.829; C -0.913 -3.215 -0.290; C -1.480 -1.442 -2.642; C 1.347 -2.700 -2.359; C -2.331 1.413 -0.060; C -1.831 -0.150 2.015; C -2.022 2.110 1.158; C -1.750 1.258 2.288; C 1.155 1.768 0.144; C 1.425 0.924 1.264; C 0.588 0.954 -0.900; C 1.025 -0.415 0.917; C 0.511 -0.429 -0.447; H 2.056 -3.895 -0.649; H 2.818 -2.287 -0.783; H 3.284 -3.593 -1.901; H 2.810 -2.112 -3.866; H 1.232 -1.317 -4.071; H 2.338 -0.786 -2.775; H 0.437 -4.698 -2.508; H 1.710 -4.376 -3.709; H 0.100 -3.644 -3.907; H -1.077 3.944 1.873; H -1.691 4.008 0.200; H -2.823 4.064 1.565; H -2.177 2.046 4.244; H -0.674 2.685 3.544; H -0.734 1.016 4.170; H 1.439 3.714 1.038; H 0.751 3.760 -0.598; H 2.472 3.393 -0.370; H 3.163 1.233 2.498; H 1.715 0.747 3.400; H 1.858 2.403 2.777; H -0.053 2.549 -2.202; H -0.591 0.940 -2.717; H 1.106 1.423 -2.933; H 2.214 -2.043 1.667; H 0.467 -2.367 1.672; H 1.172 -1.284 2.886; H -0.185 -3.822 0.268; H -1.508 -3.905 -0.910; H -1.596 -2.745 0.435; H -2.224 -0.781 -2.171; H -2.003 -2.358 -2.963; H -1.105 -0.945 -3.549; H -2.311 2.006 -0.982; H -3.058 0.595 -0.081; H -1.407 -0.821 2.770; H -2.682 -0.579 1.476"}}}, "run_times": ["r²SCAN single point on a molecule, to choose its spin, in VASP, 5 runs (60 atoms): 77 to 477 s each on 16 vCPUs (AMD EPYC, Intel Xeon).", "rev-vdW-DF2 relaxation of a molecule in VASP, 4 runs (60 atoms): 1,341 to 2,977 s each on 16 vCPUs (AMD EPYC, Intel Xeon).", "rev-vdW-DF2 relaxation of a crystal and its cell in VASP (120 atoms): 2,077 s on 16 vCPUs (AMD EPYC).", "single points on a crystal, up to r²SCAN+rVV10, in VASP (120 atoms): 577 s on 16 vCPUs (AMD EPYC).", "single points on a crystal, up to PBE0, in VASP (120 atoms): 5,263 s on 32 vCPUs (AMD EPYC).", "rev-vdW-DF2 single point on a molecule in its crystal's shape, in VASP (60 atoms): 321 s on 16 vCPUs (AMD EPYC).", "a search of a molecule's shapes, with the learned potential OrbMol-v2 (60 atoms): 242 s on 8 vCPUs (Intel Xeon).", "single points on a molecule, up to r²SCAN+rVV10, in VASP (60 atoms): 731 s on 16 vCPUs (AMD EPYC).", "single points on a molecule, up to PBE0, in VASP (60 atoms): 683 s on 16 vCPUs (AMD EPYC)."]}